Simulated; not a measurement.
{"series": "Loss of an alkene from NEt2 in Hf(NEt2)Z3, in the gas", "what_changes": "the ligand Z, which stays", "about": "These values are gathered from the members' own records, and the series may have further members that aren't given here. A pair of members is compared in the methods that have both. The methods disagree on it if two put it in opposite orders, each by more than any stated margin, and it's otherwise too close to tell if one is within that margin. Signs are counted likewise. A percentage is null where the mean size is within the margin. Agreement between methods doesn't show that they're right.", "quantities": [{"quantity": "the reaction's enthalpy at 298 K, in kJ/mol", "methods_and_checks": ["Single points, in Gaussian bases, on PBE0-D3(BJ) structures, with shared vibrational and spin–orbit terms. CCSD(T) is in a triple-zeta basis, with MP2's correction to quadruple zeta. A member may never have been made. The check that follows covers only the members that are marked as within it. On 16 measured enthalpies of reductive elimination (of H2, CH4, SiH4 or a halogen, mostly from groups 13 and 14), ωB97M-V is off by a mean of 11 kJ/mol (3.7%), and passes the marks that were set beforehand."], "members": [{"member": "HfCl3(NEt2) (Z = Cl)", "ωB97M-V": 80.6, "PBE0-D3(BJ)": 94.5, "r²SCAN-D4": 85.4, "ωB97M(2)": 86.5, "CCSD(T)": 80.4}, {"member": "Hf(NMe2)3(NEt2) (Z = NMe2, dimethylamido)", "ωB97M-V": 81.5, "PBE0-D3(BJ)": 93.7, "r²SCAN-D4": 84.7, "ωB97M(2)": 85.3, "CCSD(T)": 79.4}, {"member": "Hf(NEt2)4 (Z = NEt2, diethylamido)", "ωB97M-V": 72.3, "PBE0-D3(BJ)": 86.5, "r²SCAN-D4": 74.7, "ωB97M(2)": 75.7}, {"member": "Hf(NEt2)(OMe)3 (Z = OMe, methoxo)", "ωB97M-V": 76.2, "PBE0-D3(BJ)": 90.0, "r²SCAN-D4": 81.2, "ωB97M(2)": 80.4, "CCSD(T)": 74.7}], "agreement": {"margin": 4.0, "all methods": {"on_each_member's_sign": {"agree": 4, "disagree": 0}, "on_each_pair's_order": {"agree": 3, "disagree": 0, "too_close_to_tell": 3}}, "PBE0-D3(BJ) against ωB97M-V": {"on_each_member's_sign": {"agree": 4, "disagree": 0}, "on_each_pair's_order": {"agree": 3, "disagree": 0, "too_close_to_tell": 3}, "mean_difference": 13.5, "mean_absolute_difference_as_percent_of_the_mean_size": 17.4, "mean_absolute_difference_in_changes_between_members_as_percent_of_their_mean_size": 19.1}, "r²SCAN-D4 against ωB97M-V": {"on_each_member's_sign": {"agree": 4, "disagree": 0}, "on_each_pair's_order": {"agree": 3, "disagree": 0, "too_close_to_tell": 3}, "mean_difference": 3.85, "mean_absolute_difference_as_percent_of_the_mean_size": 5.0, "mean_absolute_difference_in_changes_between_members_as_percent_of_their_mean_size": 29.4}, "ωB97M(2) against ωB97M-V": {"on_each_member's_sign": {"agree": 4, "disagree": 0}, "on_each_pair's_order": {"agree": 4, "disagree": 0, "too_close_to_tell": 2}, "mean_difference": 4.33, "mean_absolute_difference_as_percent_of_the_mean_size": 5.6, "mean_absolute_difference_in_changes_between_members_as_percent_of_their_mean_size": 24.7}, "CCSD(T) against ωB97M-V": {"on_each_member's_sign": {"agree": 3, "disagree": 0}, "on_each_pair's_order": {"agree": 2, "disagree": 0, "too_close_to_tell": 1}, "mean_difference": -1.27, "mean_absolute_difference_as_percent_of_the_mean_size": 1.6, "mean_absolute_difference_in_changes_between_members_as_percent_of_their_mean_size": null}}}, {"quantity": "the saddle point's enthalpy over the separate reactants at 298 K, in kJ/mol", "methods_and_checks": ["Single points, in Gaussian bases, on PBE0-D3(BJ) structures, with shared vibrational and spin–orbit terms. CCSD(T) is in a triple-zeta basis, with MP2's correction to quadruple zeta. A member may never have been made. The check that follows covers only the members that are marked as within it. A check on 9 measured activation energies (of β-hydride elimination from alkyls of B, Al and Ga, and of the decay of SiH4, Si2H6 and GeH4) missed its marks, as only 5 gave a saddle in PBE0. With ωB97M-V added for such saddles, 9 of the same cases give one, and ωB97M-V is off by a mean of 10 kJ/mol (6.3%), and most on Si2H6, whose saddle lies under its products. Its changes between like molecules are 83% off, and too few are clear for a verdict."], "members": [{"member": "HfCl3(NEt2) (Z = Cl)", "ωB97M-V": 324.3, "PBE0-D3(BJ)": 315.5, "r²SCAN-D4": 306.6, "ωB97M(2)": 327.4, "CCSD(T)": 326.3}, {"member": "Hf(NMe2)3(NEt2) (Z = NMe2, dimethylamido)", "ωB97M-V": 273.7, "PBE0-D3(BJ)": 267.0, "r²SCAN-D4": 264.0, "ωB97M(2)": 275.2, "CCSD(T)": 273.8}, {"member": "Hf(NEt2)4 (Z = NEt2, diethylamido)", "ωB97M-V": 263.8, "PBE0-D3(BJ)": 258.3, "r²SCAN-D4": 253.0, "ωB97M(2)": 265.6}, {"member": "Hf(NEt2)(OMe)3 (Z = OMe, methoxo)", "ωB97M-V": 274.6, "PBE0-D3(BJ)": 269.0, "r²SCAN-D4": 264.0, "ωB97M(2)": 275.4, "CCSD(T)": 273.5}], "agreement": {"margin": 4.0, "all methods": {"on_each_member's_sign": {"agree": 4, "disagree": 0}, "on_each_pair's_order": {"agree": 5, "disagree": 0, "too_close_to_tell": 1}}, "PBE0-D3(BJ) against ωB97M-V": {"on_each_member's_sign": {"agree": 4, "disagree": 0}, "on_each_pair's_order": {"agree": 5, "disagree": 0, "too_close_to_tell": 1}, "mean_difference": -6.65, "mean_absolute_difference_as_percent_of_the_mean_size": 2.3, "mean_absolute_difference_in_changes_between_members_as_percent_of_their_mean_size": 6.0}, "r²SCAN-D4 against ωB97M-V": {"on_each_member's_sign": {"agree": 4, "disagree": 0}, "on_each_pair's_order": {"agree": 5, "disagree": 0, "too_close_to_tell": 1}, "mean_difference": -12.2, "mean_absolute_difference_as_percent_of_the_mean_size": 4.3, "mean_absolute_difference_in_changes_between_members_as_percent_of_their_mean_size": 13.3}, "ωB97M(2) against ωB97M-V": {"on_each_member's_sign": {"agree": 4, "disagree": 0}, "on_each_pair's_order": {"agree": 5, "disagree": 0, "too_close_to_tell": 1}, "mean_difference": 1.8, "mean_absolute_difference_as_percent_of_the_mean_size": 0.6, "mean_absolute_difference_in_changes_between_members_as_percent_of_their_mean_size": 3.9}, "CCSD(T) against ωB97M-V": {"on_each_member's_sign": {"agree": 3, "disagree": 0}, "on_each_pair's_order": {"agree": 2, "disagree": 0, "too_close_to_tell": 1}, "mean_difference": 0.333, "mean_absolute_difference_as_percent_of_the_mean_size": 0.4, "mean_absolute_difference_in_changes_between_members_as_percent_of_their_mean_size": 6.1}}}]}